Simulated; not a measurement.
{"formula": "Rb5ICl4", "space_group": "C2/m", "property": "refractive index and optical absorption", "method": {"name": "r²SCAN+rVV10 by independent particles, moved to HSE06's gap, without excitons, local fields, phonons or spin–orbit coupling", "program": "dft", "known_error": "In our tests on 54 crystals with direct gaps over 1.2 eV, it missed the refractive index measured below the gap by 3% on average, while Abbe numbers were about a quarter too high, and absorption near the edge was often only half the measured."}, "notes": ["If p, d or f levels of I form a band edge, spin–orbit coupling mixes them, which can brighten a weak or forbidden transition, though not one that parity forbids, and can shrink the spread between polarisations.", "The onsets rest on HSE06's gap, which is too narrow in such halides, and leave out excitons, which lower a real edge and so take back part of that error. In our tests on five, that gap lay from 1.5 eV under the measured edge of absorption to 0.3 above it.", "The remaining notes are on the crystal's structure and ground state.", "The gap of a halide in r²SCAN+rVV10 is typically 25 to 35% too narrow, by our tests.", "With spin–orbit coupling a gap in r²SCAN+rVV10 is usually too narrow, so it needn't be nearer the real one than the gap without."], "caution": "Some of these results are doubtful; see the notes after them.", "values": {"refractive_index_at_long_wavelengths": 1.59, "electronic_permittivity": 2.53, "refractive_index_at_589_nm": 1.61, "birefringence_at_long_wavelengths": 0.003, "birefringence_at_589_nm": 0.004, "abbe_number": 40, "onset_of_direct_absorption_at_1_per_μm_eV": 5.45, "onset_above_band_gap_eV": 0.42, "onset_of_direct_absorption_at_10_per_μm_eV": 6.42, "direct_absorption_at_589_nm_per_μm": 0, "efficiency_of_an_ideal_solar_cell_0.5_μm_thick_by_direct_absorption_percent": 0.0}, "structure": {"cell": {"a": 15.664, "b": 4.738, "c": 11.604, "beta": 119.38}, "sites": [["Rb", "2a", 0, 0, 0], ["Rb", "4i", 0.2053, 0, 0.8178], ["Rb", "4i", 0.3868, 0, 0.6108], ["I", "2c", 0, 0, 0.5], ["Cl", "4i", 0.2044, 0, 0.291], ["Cl", "4i", 0.4055, 0, 0.1015]], "relaxed_in": "r²SCAN+rVV10", "starting_structure": "a calculated one from the Alexandria database"}, "ground_state": {"method": "r²SCAN+rVV10", "program": "dft", "energy_above_hull_meV_per_atom": 18, "magnetic_order": "none"}, "notes_on_the_results": {"notes": ["Every transition is moved up by 0.61 eV, which makes the least direct gap 5.03 eV, as in HSE06. That is also its band gap.", "The transition across r²SCAN+rVV10's least direct gap, at Γ, is weak: its Kane energy 2|p|²/m is 0.56 eV, as a mean over polarisations. The first transition at that point whose mean Kane energy is 1 eV or more lies 0.41 eV higher.", "Direct absorption that is under 1 per μm, but can still matter in a thick piece, begins at the least direct gap of 5.03 eV.", "Some polarisation reaches 1 per μm at 5.12 eV, and at 5.50 eV all of them do, a spread of 0.38 eV. The first polarisation lies along b and the last at 17° from c, 90° apart.", "Up to 12 eV, the mean ε₂, smoothed by 0.1 eV, has peaks of 2.8 at 7.8 eV, 3.0 at 8.7 eV, 3.3 at 9.6 eV and 2.8 at 11.1 eV.", "Spin–orbit coupling, which is left out, narrows the least direct gap by 0.19 eV, and may move the onsets by as much."]}, "run_times": {"this_property": ["HSE06 single point with band energies (10 atoms, 24 k-points, bands at 4 k-points): 13 s on 16 vCPUs (Intel Xeon).", "r²SCAN+rVV10 single point with independent-particle optics (10 atoms, 48 k-points, 12-point k-mesh for the optics, 109 bands, k·p interpolation between the k-points): 41 s on 4 vCPUs (Intel Xeon).", "r²SCAN+rVV10 single point with independent-particle optics (10 atoms, 48 k-points, 1 k-point for the optics, 30 empty bands): 25 s on 4 vCPUs (Intel Xeon).", "Together these used 7.9 vCPU-minutes."]}}